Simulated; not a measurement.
{"title": "A matched pair for the selective deposition of HfO₂: Hf(NMe₂)₄, with aniline as the inhibitor, on O-covered Ru and on HfO₂", "precursor": "Hf(NMe₂)₄ [tetrakis(dimethylamido)hafnium]", "inhibitor": "aniline", "co-reactant": "H₂O [water]", "series": ["Selective deposition: Hf(NMe₂)₄ [tetrakis(dimethylamido)hafnium], after aniline, on two surfaces. The first is each member in turn, and the second is amorphous HfO₂ with 6.7 OH per nm²"], "method": "Plane-wave PAW DFT, on periodic slabs. Learned potentials quenched any glass and proposed the poses and paths, and r²SCAN+rVV10 refined the lowest, so it gives the structures, bond lengths and charges. The other functionals' energies are single points on those structures, with hybrids only where the slab has a gap. A lower pose or path may exist, and only a few sorts of first reaction were searched. On a layer those were up to three sorts at what is left of the surface, and one attack on the inhibitor.", "known_errors": "Such calculations failed our test of whether they predict a measured selectivity. A kinetic rule, which we fixed beforehand, turned their energies into a call of growth on one surface, on the other, or with no selectivity. It was right for 22 of 50 published cases (44%), where always saying “no selectivity” is right for 25. Of the 25 selective cases it got 6 and had 3 backwards, and it called 9 of the other 25 selective. Where all the functionals agreed it was right for 19 of 38. On 24 further cases it got 11, as does that same guess. This tests the slabs, the energies and that rule together, and says nothing of any one energy's accuracy. The simpler comparisons of rates that are given here weren't tested themselves, and neither they nor the methods' agreement should be read as a forecast of whether or where a film grows. Each surface is one small, ideal patch, which is taken to stay as it is. A rate is that of the most reactive site that was found, however scarce, so a face with few such sites can seem as reactive as one with many. Steps, grain boundaries, dirt, later reactions, the precursor's decomposition in the gas and the growth of nuclei are left out, so a ratio of first steps' rates isn't a film's selectivity. This method's transition states missed our check against measurements: r²SCAN+rVV10 put 18 of 19, mostly of small molecules on silicon and metals, lower against the gas than experiments do, and was off by 0.38 eV on average (76% of their mean size, or 3.7 decades in a rate at 250 °C), and rev-vdW-DF2 by 0.30 eV (59%). A second check judged r²SCAN+rVV10's mean errors by pass marks that we fixed beforehand. Its measurements are mostly of small molecules, and its desorptions mostly of weakly bound ones, near 200 K. The 55 free-energy barriers to desorption from metals were 22% off, mostly too high, which passes, but is no better than guessing one value for all (rev-vdW-DF2 was 30% off, mostly too low, and misses). Without Au and Ag r²SCAN+rVV10's error is 32%, which would miss. The 31 on bare oxides and graphite were 18% off, which passes (rev-vdW-DF2 was 29% off, and misses). The 20 prefactors of desorption were 1.5 decades off, mostly too high, which only just passes, but is no better than guessing one value for all. The 16 free-energy barriers to a first reaction on metals were 26% off, mostly too low, which misses (rev-vdW-DF2 was 26% off, mostly too low, and misses). The 14 free-energy barriers to a layer's decomposition on metals were 51% off, mostly too high, which misses, and is no better than guessing one value for all (rev-vdW-DF2 was 50% off, and misses). The worst was four times too high, in a perfect layer that left its fragments no free site, and 3 more layers gave no value. The 10 chances that a precursor reacts at a collision were 4.2 decades off, too high in 8, which misses, and is no better than guessing one value for all (rev-vdW-DF2 was 4.0 decades off, too high in 8, and misses). About half of those references are our estimates from the dose that saturates a face, whereas the calculation is for its best site. The 12 chances that H₂ or CH₄ reacts at a collision with a metal were 1.6 decades off, too high in 12, which passes (rev-vdW-DF2 was 1.0 decades off, too high in 10, and passes). The 43 full layers' densities were 27% off, which misses. On metals the outcome was right for 42 of 43 molecules that react on heating, and 18 of 27 that leave whole, which misses. Another 5 of its slowest cases hadn't ended. No rate was checked for a precursor of Mo, Ru or Hf, on a native oxide, or for any precursor on a layer.", "definitions": "Energies are electronic ones, in eV, with no zero-point term. A binding energy, a top and a reaction energy count from the surface and the molecule apart, and are negative where they lie lower. A reaction's top is its highest saddle, or what stands in for one, and its products may lie higher still. Its barrier is that top above the whole molecule's bound state, as it's given. No barrier was searched between that state and the gas or a path's start, so the desorption barrier is taken as the binding's size. A reaction's values are those of the site where its path was followed, and its product may lie lower at another. A table of the fastest reaction's rates takes each method's own fastest at each temperature. But on a layer each reaction's way in from the gas was followed too, and gives the top where it's the harder step. A layer's loss counts from the intact layer, with any co-reactant apart. It's that of one of the better-held molecules, so a weaker one may go sooner, and the last ones later. A method that has no value for it is given r²SCAN+rVV10's in the fates. Those and the uptakes are a freshly dosed layer's, before any co-reactant. A star marks what is bound to the surface, and ·H a molecule or ligand that has taken up a hydrogen.", "rates": {"about": "Rates are by transition-state theory, from each named method's energies on r²SCAN+rVV10's structures, with a value for each temperature. The spread is the range of the methods' logarithms. rev-vdW-DF2 and optB88-vdW are close kin, so their agreement shows little. Gases are ideal, with their translation, rigid rotation, symmetry number and spin. Calculated vibrations are r²SCAN+rVV10's harmonic ones, of the whole molecule and of the surface's light atoms that it engages. A small imaginary one counts as real, and any under 50 cm⁻¹ is raised to that. Estimated vibrations come from a rule of ours, which turns a gas's rigid motions into soft vibrations and is fitted to calculated ones, so their prefactors are only typical ones. On 919 calculated states, most of them outside that fit, it misses the free energy's thermal part by 12% on average (about 13-fold in a rate at 280 °C), and by far more with bulky ligands, so it's shifted to match a like calculated state where there is one. For a bulky precursor that is bonded or reacting on an insulator's layer, that shift instead comes from fits of ours to how tightly its structure is held, made on about 4,000 calculated states. With each face left out in turn, they miss those states' thermal part by 5% on average (about threefold in a rate at 250 °C). They're less sure in the most crowded states, and at a top that is no saddle. On a conductor's layer the same fits are used, and are less sure, since they were made on insulators. They're corrected there by half of their mean miss on the clean face, for that precursor or else for others. Every site is taken to cover 0.2 nm², to match the calculated one, to ignore its neighbours and to trap each molecule that strikes it while it's empty. Desorption follows from that by detailed balance. “At once” marks a constant over kT/h, about 10¹³ s⁻¹, where this theory fails and no spread is given. A reaction's rate is how fast an unreacted site is converted for good, if that were its only reaction. A product can fall back until its by-product leaves, or until a further step uses it up, which is assumed to take a second. Only the time that a site spends unreacted is counted, so a rate can exceed that step's. A layer's group that leaves as a molecule counts as lost only once it's in the gas. An H atom that splits off an arriving molecule on a metal is assumed not to return. The rate includes the wait for a molecule, so it can't exceed the collisions, and methods that all reach that limit may still differ on the barrier. Tunnelling, other conformers and a weakly bound molecule's free gliding are left out, so the spread isn't the whole error. These are single steps on an ideal face, and not rates of growth.", "celsius": [150, 250, 350], "pressures_Pa": {"precursor": 10, "inhibitor": 100, "co-reactant": 100}}, "surfaces": {"O-covered Ru": {"is": "Ru(0001), with a quarter layer of O in hcp hollows (2×2)", "work_function_eV": {"r²SCAN+rVV10": 5.29}}, "HfO₂": {"is": "amorphous HfO₂ with 6.7 OH per nm²", "note": "This is one patch of 1.2 nm² of one glass, whose sites differ from each other and from other patches'.", "slab's_band_edges_from_the_vacuum_eV": {"r²SCAN+rVV10": {"highest_filled": -5.69, "lowest_empty": -1.4}, "HSE06-D3(BJ)": {"highest_filled": -6.39, "lowest_empty": -1.07}}}}, "precursor_on_the_clean_surfaces": {"O-covered Ru": {"doubts": ["Some of these results are doubtful; see the notes after them."], "whole_molecule": {"held_by": "1 bond between its Hf and the face's O, 1 bond between its Hf and the face's Ru and 2 bonds between its N and the face's Ru", "shortest_distances_Å": {"its Hf to the face's O": 2.18, "its Hf to the face's Ru": 2.84, "its N to the face's Ru": 2.25}, "its_most_stretched_bond": "Hf–N, by 17%", "bader_charge_of_the_bound_molecule_e": 0.32, "binding_energy_eV": {"r²SCAN+rVV10": -3.22, "rev-vdW-DF2": -2.64, "optB88-vdW": -2.86, "spread": "0.58 eV (18%)"}, "vibrations": "calculated", "desorption": {"log10_rate_constant_per_second": {"r²SCAN+rVV10": [-12.9, -5.9, -1.1], "rev-vdW-DF2": [-6.0, -0.2, 3.6], "optB88-vdW": [-8.7, -2.4, 1.8], "spread": [6.9, 5.7, 4.7]}}}, "fastest_reaction_by_r²SCAN+rVV10_at_250_C": {"equation": "Hf(NMe₂)₄ → C₈H₂₃HfN₄* + H*, by C–H scission, on the face's metal atoms", "doubts": ["Some of these results are doubtful; see the notes after them."], "sort": "scission of one of its C–H bonds on the face's metal atoms", "lengths_at_its_top_Å": {"C–H, parting": 2.26}, "bader_charge_of_the_gas's_atoms_at_its_end_e": 0.48, "vibrations": "calculated and estimated", "notes_on_the_results": {"doubts": ["By r²SCAN+rVV10 at 250 °C its H could return within a second, so its rate holds only if that H is carried off.", "On its path the molecule comes near its periodic image, so the values include that contact."]}}, "other_reactions": [{"equation": "Hf(NMe₂)₄ → Hf(NMe₂)₃* + NMe₂*", "doubts": ["Its top is the highest structure on the lowest way through all that DFT's search calculated, and may be no true saddle.", "Some of these results are doubtful; see the notes after them."], "notes_on_the_results": {"doubts": ["At 250 °C its product mostly falls back.", "On its path the molecule comes near its periodic image, so the values include that contact.", "Its reaction energy is that of a lower form of the product, to which no way was calculated."]}}], "notes_on_the_results": {"doubts": ["The bound molecule comes within 2.5 Å of its periodic image, so its energy includes that contact."]}}, "HfO₂": {"cell": "1.19 nm², 105 atoms before the gas, 1×1 k-points and 540 eV", "doubts": ["Some of these results are doubtful; see the notes after them."], "whole_molecule": {"held_by": "1 bond between its Hf and the face's O, 1 bond between its N and the face's Hf and 1 hydrogen bond between its N and the face's H", "shortest_distances_Å": {"its Hf to the face's O": 2.13, "its N to the face's Hf": 2.33, "its N to the face's H": 1.88}, "its_most_stretched_bond": "Hf–N, by 11%", "bader_charge_of_the_bound_molecule_e": 0.07, "binding_energy_eV": {"r²SCAN+rVV10": -2.19, "rev-vdW-DF2": -1.83, "optB88-vdW": -2.14, "HSE06-D3(BJ)": -2.18, "ωB97M-V": -2.24, "spread": "0.41 eV (19%)"}, "vibrations": "calculated", "desorption": {"log10_rate_constant_per_second": {"r²SCAN+rVV10": [-2.5, 2.2, 5.5], "rev-vdW-DF2": [5.7, 8.3], "optB88-vdW": [-1.9, 2.7, 5.9], "HSE06-D3(BJ)": [-2.4, 2.3, 5.5], "ωB97M-V": [-3.2, 5.0]}}}, "fastest_reaction_by_r²SCAN+rVV10_at_250_C": {"equation": "O–H* + Hf(NMe₂)₄ → O–Hf(NMe₂)₃* + HNMe₂", "doubts": ["Some of these results are doubtful; see the notes after them."], "sort": "exchange of its NMe₂ with the face's O–H", "lengths_at_its_top_Å": {"O–H, parting": 1.1, "Hf–O, forming": 2.56}, "desorption_barrier_of_the_by_product_eV": {"r²SCAN+rVV10": 1.08, "rev-vdW-DF2": 0.94, "optB88-vdW": 1.08, "HSE06-D3(BJ)": 0.92, "ωB97M-V": 1.17, "spread": "0.25 eV (23%)"}, "vibrations": "calculated and estimated", "notes_on_the_results": {"doubts": ["Another proposed path, which might be lower, came to nothing in DFT."]}}, "other_reactions": [{"equation": "Hf(NMe₂)₄ → HfC₈H₂₄N₄(H)*, with what it took from the face in brackets", "no_result": "DFT followed it, but its top, its product or its rate was unsound, so its values are left out. As calculated it wasn't clearly faster than those that are given, though it might be."}, {"equation": "Hf(NMe₂)₄ → Hf(NMe₂)₃* + NMe₂*", "no_result": "DFT followed it, but its top, its product or its rate was unsound, so its values are left out. As calculated it wasn't clearly faster than those that are given, though it might be."}], "notes_on_the_results": {"doubts": ["The face has rearranged under the bound molecule, in that 1 of its Hf–O bonds parted. The binding includes that, and no barrier to it was searched for."]}}}, "inhibitor_on_the_clean_surfaces": {"O-covered Ru": {"whole_molecule": {"held_by": "1 bond between its N and the face's Ru", "shortest_distances_Å": {"its N to the face's Ru": 2.24}, "bader_charge_of_the_bound_molecule_e": 0.17, "binding_energy_eV": {"r²SCAN+rVV10": -1.77, "rev-vdW-DF2": -1.55, "optB88-vdW": -1.64, "spread": "0.22 eV (12%)"}, "vibrations": "calculated", "desorption": {"log10_prefactor_per_second_at_250_C": 17.9, "log10_rate_constant_per_second": {"r²SCAN+rVV10": [-1.8, 2.0, 4.5], "rev-vdW-DF2": [0.9, 4.2, 6.4], "optB88-vdW": [-0.2, 3.2, 5.6], "spread": [2.7, 2.2, 1.9]}}}, "fastest_reaction_by_r²SCAN+rVV10_at_250_C": {"equation": "aniline → NHPh* + H*, by N–H scission, with the H going to the face's O", "doubts": ["Some of these results are doubtful; see the notes after them."], "sort": "scission of its N–H bond at the face's O", "lengths_at_its_top_Å": {"N–H, parting": 3.76, "H–O, forming": 0.96}, "bader_charge_of_the_gas's_atoms_at_its_end_e": 0.28, "reaction_energy_eV": {"r²SCAN+rVV10": -1.05, "rev-vdW-DF2": -0.84, "optB88-vdW": -0.83, "spread": "0.22 eV (21%)"}, "vibrations": "calculated and estimated", "log10_prefactor_per_second_at_250_C": 12.6, "notes_on_the_results": {"doubts": ["By r²SCAN+rVV10 at 250 °C its H could return within a second, so its rate holds only if that H is carried off.", "Its saddle is very loose, or another motion's."]}}, "other_reactions": [{"equation": "aniline → C₆H₆N* + H*, by C–H scission, on the face's metal atoms", "doubts": ["Some of these results are doubtful; see the notes after them."], "r²SCAN+rVV10": {"reaction_energy_eV": -1.18}, "notes_on_the_results": {"doubts": ["Its reaction energy is that of a lower form of the product, to which no way was calculated."]}}, {"equation": "aniline → C₆H₇N*, with new covalent bonds", "doubts": ["Some of these results are doubtful; see the notes after them."], "r²SCAN+rVV10": {"reaction_energy_eV": -1.77}, "notes_on_the_results": {"doubts": ["At 250 °C its product mostly falls back.", "Its reaction energy is that of a lower form of the product, to which no way was calculated."]}}, {"equation": "aniline → NHPh* + H*, by N–H scission, on the face's metal atoms", "r²SCAN+rVV10": {"reaction_energy_eV": -1.06}}]}, "HfO₂": {"cell": "1.19 nm², 105 atoms before the gas, 1×1 k-points and 540 eV", "whole_molecule": {"held_by": "1 bond between its N and the face's Hf and 1 hydrogen bond between its H and the face's O", "shortest_distances_Å": {"its N to the face's Hf": 2.45, "its H to the face's O": 1.93}, "bader_charge_of_the_bound_molecule_e": 0.05, "binding_energy_eV": {"r²SCAN+rVV10": -1.4, "rev-vdW-DF2": -1.18, "optB88-vdW": -1.42, "HSE06-D3(BJ)": -1.54}, "vibrations": "calculated", "desorption": {"log10_prefactor_per_second_at_250_C": 18.3, "log10_rate_constant_per_second": {"r²SCAN+rVV10": [3.1, 6.0, 8.0], "rev-vdW-DF2": [5.7, 8.1, 9.7], "optB88-vdW": [2.8, 5.8, 7.8], "HSE06-D3(BJ)": [1.4, 4.7, 6.9], "ωB97M-V": [1.9, 5.1, 7.2], "spread": [3.4, 2.8]}}}, "fastest_reaction_by_r²SCAN+rVV10_at_250_C": {"equation": "OH* + aniline → NHPh* + H₂O", "sort": "condensation of its N–H with the face's O–H group", "lengths_at_its_top_Å": {"N–H, parting": 1.44, "H–O, forming": 1.11, "Hf–N, forming": 2.28}, "reaction_energy_with_the_by_product_in_the_gas_eV": {"r²SCAN+rVV10": 0.28, "rev-vdW-DF2": 0.39, "optB88-vdW": 0.29, "HSE06-D3(BJ)": 0.1, "ωB97M-V": 0.25, "spread": "0.29 eV (104%)"}, "desorption_barrier_of_the_by_product_eV": {"r²SCAN+rVV10": 0.63, "rev-vdW-DF2": 0.58, "optB88-vdW": 0.65, "HSE06-D3(BJ)": 0.58, "ωB97M-V": 0.6, "spread": "0.07 eV (11%)"}, "vibrations": "calculated", "log10_prefactor_per_second_at_250_C": 13.2}, "other_reactions": [{"equation": "aniline → aniline*, which only swaps a proton with the face", "doubts": ["Some of these results are doubtful; see the notes after them."], "r²SCAN+rVV10": {"reaction_energy_eV": -1.37}, "notes_on_the_results": {"doubts": ["At 250 °C its product mostly falls back.", "Its saddle is very loose, or another motion's.", "Bonds other than its own changed too, and the energies include that.", "Its product is the whole molecule again, so its energy is no scission's, and its rate is only that of the swap."]}}]}}, "inhibitor_layers": {"O-covered Ru": {"form": "a layer of C₆H₆N from aniline, held by N–Ru and C–Ru bonds (aniline → C₆H₆N* + ½ H₂)", "molecules_in_the_cell": 7, "molecules_per_nm2": 4.0, "height_Å": 4.9, "bonds_to_the_face": {"N–Ru": {"for_each_molecule": 2.0, "mean_Å": 2.13}, "C–Ru": {"for_each_molecule": 0.6, "mean_Å": 2.5}}, "share_of_the_face_hidden_from_above": 0.94, "widest_opening_from_above_Å": 1.1, "widest_opening_with_one_missing_Å": 4.4, "energy_of_adding_the_first_eV": {"r²SCAN+rVV10": -1.16, "rev-vdW-DF2": -0.96, "optB88-vdW": -0.98, "spread": "0.20 eV (17%)"}}, "HfO₂": {"form": "a layer of C₆H₆N from aniline, held by N–Hf bonds, in place of some of the face's OH (aniline + OH* → C₆H₆N* + H₂O)", "molecules_in_the_cell": 5, "molecules_per_nm2": 4.2, "height_Å": 4.2, "bonds_to_the_face": {"N–Hf": {"for_each_molecule": 1.6, "mean_Å": 2.26}}, "share_of_the_face_hidden_from_above": 0.95, "widest_opening_from_above_Å": 1.2, "widest_opening_with_one_missing_Å": 2.3, "face's_protons_left_in_the_cell": {"O–H": 3}, "energy_of_adding_the_first_eV": {"r²SCAN+rVV10": 0.23, "rev-vdW-DF2": 0.34, "optB88-vdW": 0.24, "HSE06-D3(BJ)": 0.04, "ωB97M-V": 0.19, "spread": "0.30 eV (130%)"}, "loss_by_heat": {"equation": "C₆H₆N* + H* → aniline", "doubts": ["Some of these results are doubtful; see the notes after them."], "reaction_energy_with_the_by_product_in_the_gas_eV": {"r²SCAN+rVV10": 1.11, "rev-vdW-DF2": 0.84, "optB88-vdW": 1.06, "HSE06-D3(BJ)": 1.26, "ωB97M-V": 1.13, "spread": "0.42 eV (38%)"}, "vibrations": "calculated and estimated", "log10_rate_per_molecule_per_second": {"r²SCAN+rVV10": [4.8, 6.9], "rev-vdW-DF2": [6.7, 8.0], "optB88-vdW": [0.9, 4.2, 6.4], "HSE06-D3(BJ)": [0.2, 3.6, 5.9], "ωB97M-V": [0.3, 3.7, 6.0]}, "notes_on_the_results": {"doubts": ["A stretch of its way has no located saddle, and a higher one may lie there.", "Its top has no imaginary vibration among the atoms that were moved, so it's very flat, or needs more of the face to move.", "The layer is crowded, in that its weakest molecule gains 0.5 eV less than a lone one in r²SCAN+rVV10. Any one molecule's loss can relieve that, so a fast loss may only thin the layer."]}}, "loss_by_H₂O": {"equation": "C₆H₆N* + H₂O → aniline + OH*", "doubts": ["Some of these results are doubtful; see the notes after them."], "reaction_energy_with_the_by_product_in_the_gas_eV": {"r²SCAN+rVV10": -0.2, "rev-vdW-DF2": -0.23, "optB88-vdW": -0.03, "HSE06-D3(BJ)": 0.04, "ωB97M-V": -0.04, "spread": "0.27 eV (135%)"}, "vibrations": "calculated", "log10_rate_per_molecule_per_second": {"r²SCAN+rVV10": [4.2, 4.4, 4.0], "rev-vdW-DF2": [3.8, 3.4, 3.1], "optB88-vdW": [4.4, 4.0, 3.7], "HSE06-D3(BJ)": [3.1, 2.9, 2.7], "ωB97M-V": [3.3, 3.4, 3.1]}, "notes_on_the_results": {"doubts": ["A stretch of its way has no located saddle, and a higher one may lie there.", "One of its bonds parts where no saddle was located, so its saddle is that of another stage.", "The layer is crowded, in that its weakest molecule gains 0.5 eV less than a lone one in r²SCAN+rVV10. Any one molecule's loss can relieve that, so a fast loss may only thin the layer."]}}, "notes_on_the_results": {"doubts": ["At 200 °C, with the inhibitor at 100 Pa and what it gives off at 0.1 Pa, this layer's free energy is about 1.2 eV a cell above that of the clean face, by r²SCAN+rVV10 and a lone molecule's thermal terms. So it would fill only with more of the inhibitor, or less of that gas."]}}}, "precursor_on_a_full_layer": {"O-covered Ru": {"cell": "1.76 nm², with 210 atoms in the slab and its layer, 2×2 k-points and a cutoff of 540 eV", "not_searched": ["The clean face's reaction Hf(NMe₂)₄ → Hf(NMe₂)₃* + NMe₂* wasn't searched here."], "whole_molecule": {"held_by": "no bond or hydrogen bond, going by distances", "shortest_distances_Å": {"its Hf to an inhibitor's H": 3.23}, "height_of_its_Hf_above_the_undisturbed_layer's_highest_heavy_atom_Å": 3.2, "bader_charge_of_the_bound_molecule_e": 0.01, "binding_energy_eV": {"r²SCAN+rVV10": -0.72, "rev-vdW-DF2": -0.61, "optB88-vdW": -0.88, "spread": "0.27 eV (38%)"}, "vibrations": "estimated", "desorption": {"log10_rate_constant_per_second": {"r²SCAN+rVV10": [11.9, "at once", "at once"], "rev-vdW-DF2": ["at once", "at once", "at once"], "optB88-vdW": [9.9, 11.7, 12.9]}}}, "fastest_reaction_by_r²SCAN+rVV10_at_250_C": {"equation": "Hf(NMe₂)₄ → C₈H₂₃HfN₄* + H*, by C–H scission, on the face's metal atoms", "doubts": ["Some of these results are doubtful; see the notes after them."], "sort": "scission of one of its C–H bonds on the face's metal atoms", "lengths_at_its_top_Å": {"C–H, parting": 1.68}, "reaction_energy_eV": {"r²SCAN+rVV10": 0.18, "rev-vdW-DF2": 0.42, "optB88-vdW": 0.1, "spread": "0.32 eV (178%)"}, "vibrations": "estimated", "log10_prefactor_per_second_at_250_C": 10.1, "notes_on_the_results": {"doubts": ["By r²SCAN+rVV10 at 250 °C its H could return within a second, so its rate holds only if that H is carried off.", "Its product has a HfC₈H₂₃N₄ with no bond to the face or the layer. Whether that would stay wasn't calculated."]}}}}, "precursor_on_a_layer_with_one_molecule_missing": {"O-covered Ru": {"cell": "1.76 nm², with 197 atoms in the slab and its layer, 2×2 k-points and a cutoff of 540 eV", "not_searched": ["The clean face's reaction Hf(NMe₂)₄ → Hf(NMe₂)₃* + NMe₂* wasn't searched here."], "whole_molecule": {"held_by": "no bond or hydrogen bond, going by distances", "shortest_distances_Å": {"its H to the face's Ru": 2.96}, "height_of_its_Hf_above_the_undisturbed_layer's_highest_heavy_atom_Å": 0.7, "bader_charge_of_the_bound_molecule_e": 0.0, "binding_energy_eV": {"r²SCAN+rVV10": -1.18, "rev-vdW-DF2": -0.91, "optB88-vdW": -1.33, "spread": "0.42 eV (36%)"}, "vibrations": "estimated", "desorption": {"log10_prefactor_per_second_at_250_C": 19.1, "log10_rate_constant_per_second": {"r²SCAN+rVV10": [6.3, 8.8, 10.4], "rev-vdW-DF2": [9.6, 11.5, 12.7], "optB88-vdW": [4.6, 7.4, 9.3], "spread": [5.0, 4.1, 3.4]}}}, "fastest_reaction_by_r²SCAN+rVV10_at_250_C": {"equation": "Hf(NMe₂)₄ → C₈H₂₃HfN₄* + H*, by C–H scission, on the face's metal atoms", "doubts": ["Some of these results are doubtful; see the notes after them."], "sort": "scission of one of its C–H bonds on the face's metal atoms", "lengths_at_its_top_Å": {"C–H, parting": 1.82}, "reaction_energy_eV": {"r²SCAN+rVV10": -0.45, "rev-vdW-DF2": -0.09, "optB88-vdW": -0.39, "spread": "0.36 eV (80%)"}, "vibrations": "estimated", "log10_prefactor_per_second_at_250_C": 10.4, "notes_on_the_results": {"doubts": ["By r²SCAN+rVV10 at 250 °C its H could return within a second, so its rate holds only if that H is carried off."]}}, "other_reactions": [{"equation": "[C₆H₅N]* + Hf(NMe₂)₄ → NMe₂* + [C₆H₅N]Hf(NMe₂)₃, where the inhibitor's group is in square brackets", "doubts": ["What leaves is a radical, with one unpaired electron."]}]}}, "comparison": {"about": "These are calculated steps on ideal slabs, and no forecast of whether or where a film grows, even where the methods agree. A rule that we built on such steps called 22 of 50 published cases of selective deposition rightly (44%), where always saying “no selectivity” gets 25. What follows comes from the same states as the rates above. The precursor's uptake is how often an empty site gains it for at least a second. Where the bound molecule stays that long, every collision is assumed to count, less any that a calculated saddle before that state turns back. Otherwise it's the collisions times the chance of its likeliest reaction that leaves its central atom there. It has a range where a product can fall back or carry that atom off, or where the whole molecule, if it ignored its neighbours, would fill most sites but leaves within a second, as the further step that uses that state up takes a second or no time. Where r²SCAN+rVV10 has a by-product leave within that second, its calculated exit is the further step, and gives no range. By our own criterion the inhibitor stays where a lone molecule takes the layer's form within 100 s at 100 Pa, and then can't return to the gas within a second. A form that loses an H to a metal, or an acidic one to a bare metallic nitride's N or a metal's adsorbed O (whose hop to the metal is assumed), stays instead unless it's over 0.2 eV uphill in free energy, with that H adsorbed or gone as H₂ at 0.1 Pa, and always where we lack the H's energy. The layer is then taken to be complete, unless heat removes one of its molecules, or takes one over the top of a scission on a metal (other than a β hydrogen's), within a second, which may only thin it, and the precursor then has no rate. Nor has it where a form that wouldn't last crosses such a top, or loses one of two fragments other than H, sooner than it returns to the gas. Otherwise, where no form stays the surface is taken to be clean, though a few molecules may still break there, and where only another form does, whose layer wasn't calculated, the precursor has no rate. A layer is full by our own cut-off on what a further molecule gains, and a missing molecule's site is as it was before the inhibitor came. Further bonds, cross-links and reactions of a molecule's leftover ligands are left out, and only a few sorts of loss were searched. A form that has given off a by-product is assumed not to return, though on a hydroxylated oxide it might, by taking a neighbouring OH's proton.", "the_inhibitor's_fate": {"O-covered Ru": {"note": "These leave out its decomposition, which has no calculated rate.", "r²SCAN+rVV10": ["stays unless it decomposes", "stays unless it decomposes", "stays unless it decomposes"], "rev-vdW-DF2": ["stays unless it decomposes", "stays unless it decomposes", "stays unless it decomposes"], "optB88-vdW": ["stays unless it decomposes", "stays unless it decomposes", "stays unless it decomposes"]}, "HfO₂": {"r²SCAN+rVV10": ["thins or decomposes", "thins or decomposes", "thins or decomposes"], "rev-vdW-DF2": ["thins or decomposes", "thins or decomposes", "thins or decomposes"], "optB88-vdW": ["thins or decomposes", "thins or decomposes", "thins or decomposes"], "HSE06-D3(BJ)": ["thins or decomposes", "thins or decomposes", "thins or decomposes"], "ωB97M-V": ["reacts too slowly to stay", "thins or decomposes", "thins or decomposes"]}}, "log10_of_the_precursor's_uptake_on_O-covered Ru_over_that_on_HfO₂": {"without the inhibitor": {"r²SCAN+rVV10": [0.0, 0.0, 0.0], "rev-vdW-DF2": [0.0, 0.0, 0.2], "optB88-vdW": [0.0, 0.0, 0.0], "spread": [0.0, 0.0, 0.2]}}, "at_250_C": {"the inhibitor": "By r²SCAN+rVV10, on O-covered Ru the inhibitor stays unless it decomposes, and on HfO₂ it thins or decomposes. On O-covered Ru the layer's form lasts only if the H that it loses is carried off. On O-covered Ru no rate is given for the layer's loss by heat or H₂O. On HfO₂ heat removes a better-held molecule of the layer in very roughly 10^-5 s (C₆H₆N* + H* → aniline, +1.1 eV). What that leaves can differ from the calculated gap. On HfO₂ H₂O removes a better-held molecule of the layer in very roughly 10^-4 s (C₆H₆N* + H₂O → aniline + OH*, -0.2 eV). What that leaves can differ from the calculated gap.", "without the inhibitor": "By r²SCAN+rVV10, on O-covered Ru the precursor binds by 3.2 eV and stays, and is assumed to be taken up at every collision, which is an upper limit, as any barrier on its way in is left out. On HfO₂ the precursor is taken up by reacting (O–H* + Hf(NMe₂)₄ → O–Hf(NMe₂)₃* + HNMe₂), at about 10^4 s⁻¹. Its calculated uptake is within tenfold on the two by all 3 methods. It's over 1 s⁻¹ on both by all 3 methods."}}, "run_times": {"about": "Measured hours of all the calculations that this pair draws on, most of which other records share. A card is a GPU.", "programs": ["dft", "dft", "PET-MAD-S 1.6.0", "dft-python", "simple-dftd3 1.7"], "r²SCAN+rVV10": {"core_hours": 2395.59}, "rev-vdW-DF2": {"core_hours": 334.56}, "optB88-vdW": {"core_hours": 309.92}, "HSE06-D3(BJ)": {"core_hours": 34.07, "card_hours": 0.3}, "ωB97M-V": {"core_hours": 98.83, "card_hours": 0.68}, "searches, and other runs": {"core_hours": 902.59, "card_hours": 0.4}}}